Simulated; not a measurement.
{"formula": "Sr2Sn", "space_group": "Pnma", "property": "surface energy and band edges", "of": {"face": "(1 0 0)", "termination": "Sr, with Sr at 1.48 Å beneath it as cut"}, "method": {"name": "r²SCAN on a slab, with HSE06 for the band edges that are marked so", "program": "dft", "known_error": "In our tests on ten faces, ionisation energies were on average 0.4 eV off in HSE06 and 0.8 in r²SCAN, and up to 1.1 and 1.7 too low (MgO), and seven faces' affinities 0.3 and 0.4 eV off on average, and up to 0.9 and 1.2; the surface energy is untested."}, "notes": ["The band edges are the crystal's own, and leave out the face's states in the gap.", "The cut isn't flat, but goes round some atoms.", "The cut breaks 18.4 Sr–Sr (3.99 to 4.47 Å) and 14.7 Sr–Sn (3.42 to 3.96 Å) bonds per nm², for the two new faces together.", "The Sr–Sr pairs were taken for bonds by their distances alone. Here those atoms are at most weakly bonded to each other, so those pairs are better read as contacts.", "The slab is bare and stoichiometric. A learned potential (PET-OMat) chose its cut and starting positions, from which r²SCAN relaxed it, with its middle held. A reconstruction may have been missed.", "The values leave out spin–orbit coupling."], "caution": "The crystal's structure or ground state is in some doubt; see the notes after the results.", "values": {"surface_energy_J_per_m2": 0.68, "ionisation_energy_eV": 2.27, "electron_affinity_eV": 1.75, "ionisation_energy_hse06_eV": 2.3, "electron_affinity_hse06_eV": 1.71, "gap_at_face_eV": 0.28, "empty_surface_states_below_conduction_bottom_eV": 0.24, "tensile_surface_stress_averaged_over_directions_N_per_m": 0.3, "outer_atoms_move_out_from_slab_middle_A": {"Sr": -0.54}}, "structure": {"cell": {"a": 8.462, "b": 5.377, "c": 10.102}, "sites": [["Sr", "4c", 0.0205, 0.25, 0.1793], ["Sr", "4c", 0.1544, 0.25, 0.5745], ["Sn", "4c", 0.2518, 0.25, 0.8941]], "relaxed_in": "r²SCAN", "starting_structure": "a measured one from the Crystallography Open Database", "slab": {"atoms": 36, "thickness_A": 25.4, "surface_cell": {"a": 5.38, "b": 10.1, "gamma": 90.0}}}, "ground_state": {"method": "r²SCAN", "program": "dft", "energy_above_hull_meV_per_atom": 0, "magnetic_order": "none"}, "notes_on_the_results": {"notes": ["Another cut of this face gives 0.58 J/m².", "The remaining notes are on the crystal's structure and ground state.", "Learned potentials relaxed some other structures of this formula and put them higher, and DFT didn't calculate them, so one may still be lower.", "At its size, the gap in r²SCAN is typically 20 to 40% too narrow, by our tests, and can be under half the real one."]}, "run_times": {"this_property": ["The learned potential PET-OMat, first guess at the structure, which DFT may not use (12 atoms): 9 s on 4 vCPUs (AMD EPYC).", "The learned potential PET-OMat, screening and relaxations of candidate slabs, 3 runs (at most 128 atoms): from 51 s (1 face) to 4.1 min (13 faces) on 16 vCPUs (AMD EPYC), summing to 6.4 min.", "r²SCAN relaxation in a fixed cell, 11 runs (cell with vacuum): from 19 s (24 atoms, 15 k-points, 5 steps) to 62 s (36 atoms, 21 k-points, 4 steps) on 16 vCPUs (AMD EPYC), summing to 6.4 min.", "r²SCAN single point, 11 runs: from 18 s (24 atoms, 18 k-points, cell with vacuum) to 59 s (36 atoms, 24 k-points, cell with vacuum) on 16 vCPUs (AMD EPYC), summing to 5.7 min.", "r²SCAN single point, 8 runs: from 17 s (12 atoms, 72 k-points) to 54 s (24 atoms, 8 k-points, cell with vacuum) on 4 vCPUs (AMD EPYC), summing to 4.3 min.", "r²SCAN single point with band energies, 5 runs (36 atoms, cell with vacuum): from 48 s (18 k-points, bands at 18 k-points) to 84 s (55 k-points, bands at 18 k-points) on 16 vCPUs (AMD EPYC), summing to 5.2 min.", "r²SCAN single point with band energies, 2 runs (12 atoms, bands at 1 k-point): 16 s (32 k-points) and 16 s (54 k-points) on 4 vCPUs (AMD EPYC).", "HSE06 single point with band energies (12 atoms, 32 k-points, bands at 2 k-points): 21 s on 32 vCPUs (AMD EPYC).", "HSE06 single point, 5 runs (24 atoms, cell with vacuum): from 4.8 min (6 k-points) to 45 min (8 k-points) on 16 vCPUs (AMD EPYC), summing to 76 min.", "Together these used 27 vCPU-hours.", "These runs were for 5 cuts of its faces together."]}}